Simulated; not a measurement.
{"material": "amorphous W₇₁Mg₂₉", "nominal_atomic_percent": {"Mg": 29.0, "W": 71.0}, "how_its_cells_were_made": "The learned potential PET-MAD-S 1.6 cooled 6 melts of about 100 atoms (starting temperature 3000 to 3300 K) at 33 to 98 K/ps, with its pressure corrected to DFT's, to 45% of their starting temperature, and then to 300 K in a few ps. VASP, in r²SCAN at one k-point, without spin, then relaxed each glass's atoms and volume at 0 K. So fast a quench leaves more disorder than a real glass has, and the composition may really crystallise or unmix.", "caution": "Some of these results are doubtful; see the notes after them.", "cell": "Number 1 of 6. One cell's values scatter about the glass's.", "atoms_in_the_cell": {"Mg": 29, "W": 71}, "structure": {"method": "A learned potential's quench, relaxed in r²SCAN by VASP.", "cubic_cell_side_angstrom": 12.098, "positions_angstrom": {"Mg": [[6.72, 1.58, 0.36], [8.61, 11.94, 3.4], [11.85, 1.23, 9.63], [9.32, 10.81, 10.67], [10.03, 1.02, 0.66], [5.56, 5.59, 6.37], [11.68, 0.6, 3.66], [8.11, 4.96, 4.86], [0.85, 3.82, 4.61], [8.46, 11.9, 7.83], [6.6, 4.64, 1.07], [10.93, 6.89, 7.64], [5.13, 2.88, 5.48], [9.47, 5.12, 9.4], [8.57, 1.88, 5.7], [8.65, 1.71, 10.14], [9.98, 2.97, 3.43], [6.21, 0.18, 5.17], [2.78, 1.29, 3.8], [6.84, 3.94, 10.55], [5.96, 1.57, 8.06], [7.2, 2.61, 3.19], [10.2, 2.53, 7.86], [10.56, 4.7, 5.9], [0.35, 4.24, 8.18], [7.55, 4.07, 7.64], [9.13, 3.74, 0.57], [1.05, 1.72, 6.5], [11.06, 11.82, 6.55]], "W": [[6.17, 10.03, 2.97], [11.47, 9.59, 9.09], [4.08, 11.58, 9.2], [3.58, 0.32, 6.65], [4.54, 9.89, 5.02], [9.79, 9.34, 7.13], [8.23, 7.13, 6.98], [1.72, 6.25, 3.19], [0.76, 10.5, 2.27], [11.25, 5.42, 2.93], [5.37, 6.45, 11.26], [6.73, 7.52, 1.62], [10.94, 9.7, 4.46], [5.78, 10.81, 7.46], [0.91, 0.75, 1.07], [7.08, 8.89, 11.19], [2.15, 8.19, 1.54], [1.43, 11.49, 8.21], [4.78, 4.28, 8.87], [11.48, 3.85, 10.9], [1.57, 6.96, 8.06], [3.5, 1.37, 0.89], [5.7, 8.25, 6.97], [0.56, 9.28, 6.76], [11.83, 3.24, 1.3], [6.78, 6.67, 9.1], [4.85, 9.08, 9.88], [2.24, 0.32, 10.72], [1.76, 8.87, 4.17], [2.75, 7.3, 11.2], [3.44, 10.66, 2.58], [1.29, 5.54, 0.47], [2.53, 10.21, 12.05], [8.76, 9.08, 3.05], [7.75, 9.81, 5.61], [8.84, 6.28, 2.4], [4.08, 6.83, 8.59], [4.06, 6.0, 1.56], [12.08, 8.61, 11.93], [8.1, 6.3, 11.67], [4.67, 3.22, 2.37], [7.67, 10.74, 0.95], [11.49, 7.92, 2.44], [3.24, 9.5, 7.25], [6.54, 11.59, 10.1], [0.01, 11.09, 11.33], [6.87, 7.6, 4.52], [1.65, 2.87, 11.39], [4.57, 1.85, 10.49], [9.35, 8.39, 0.49], [10.74, 5.98, 0.16], [3.08, 7.17, 5.86], [4.03, 4.07, 11.91], [0.04, 6.63, 10.14], [1.62, 11.16, 5.31], [10.41, 10.52, 1.46], [4.7, 8.74, 0.75], [7.67, 9.34, 8.65], [9.63, 7.85, 9.94], [5.12, 11.3, 0.16], [2.96, 4.44, 7.11], [9.84, 7.37, 4.84], [3.48, 4.82, 4.39], [2.15, 3.57, 2.06], [0.35, 6.94, 5.32], [2.77, 2.09, 8.66], [5.81, 5.41, 3.49], [4.29, 7.79, 3.46], [5.37, 0.38, 2.52], [2.45, 4.92, 9.88], [1.97, 9.27, 9.59]]}}, "density": {"method": "The volume that VASP's r²SCAN gave after the learned potential's quench.", "known_error": "Against 31 measured amorphous metals it was 3% high on average, and its root-mean-square error in a change was 9%.", "g_per_cm3": 12.9}, "resistivity": {"method": "Calculated by the Kubo–Greenwood formula, in r²SCAN without spin, by our plane-wave PAW DFT code, at 500 eV on a shifted 3×3×3 mesh. The formula's delta function is broadened to a half-width of 0.1 eV at 1/e of its height. The conductivity is averaged over the axes. The structure is VASP's relaxed one, with no thermal motion, so the temperature enters only by the Fermi function. Spin–orbit coupling, localisation beyond the cell, and a real sample's impurities, voids and surfaces are left out.", "known_error": "It narrowly missed our bar on 93 measured amorphous metals with under 40% of Mn, Fe and Co. It was about 10% low on average, and the root-mean-square error of the logarithm was 26% (32% among films), against 53% for one constant. By a split made afterwards, the 71 that are based on transition metals give 21% against 28%, with 83% of clearly different pairs in the right order, where our bar is 85%. All ten that measure over 300 µΩ cm came out at 0.4 to 0.7 of that. Only one of the 93 held nitrogen, and none was a boride or phosphide of an early transition metal.", "cautions": ["Some of these results are doubtful; see the notes after them."], "at_300_k_microohm_cm": 164.0, "at_other_broadenings_microohm_cm": {"0.05 eV": 165.0, "0.2 eV": 162.0, "0.4 eV": 153.0}, "notes_on_the_results": {"cautions": ["In this cell, Bragg reflections are stronger than in most of our glasses, and such partial order can lower the resistivity.", "Among the checked alloys that were calculated at 100 to 200 µΩ cm, one constant did as well as this method (22%), so a small difference from another such alloy may not be real."]}}, "density_of_states": {"method": "Our sums over the same levels, in r²SCAN without spin, by our plane-wave PAW DFT code, each broadened by exp(−x²/s²) with s = 0.15 eV, and counting both spins.", "known_error": "It wasn't checked against measurements. A measured Sommerfeld coefficient is larger than the bare one, by the electrons' coupling to vibrations and spins.", "at_the_fermi_level_per_ev_and_atom": 0.6}, "notes_on_the_results": {"caution": ["Some or all of this alloy's cells have partly unmixed, into domains about as wide as a cell. So the values can depend on the cell's size, and needn't be a uniform glass's."]}, "run_times": ["r²SCAN ground state and Kubo–Greenwood sums in our DFT code (100 atoms): 254 s on 16 vCPUs (AMD EPYC)."]}